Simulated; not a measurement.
{"formula": "NiPdAuIn", "space_group": "Pmmm", "property": "band gap", "method": {"name": "HSE06, without phonons or spin–orbit coupling", "program": "dft", "known_error": "In our tests HSE06 closed several narrow gaps, of up to 0.3 eV, and an optical one of 0.75 eV. A zero can also be false where the real crystal has a lower symmetry."}, "values": {"band_gap_eV": 0.0, "band_gap_with_spin_orbit_eV": null}, "structure": {"cell": {"a": 3.779, "b": 4.017, "c": 4.098}, "sites": [["Ni", "1a", 0, 0, 0], ["Pd", "1g", 0, 0.5, 0.5], ["Au", "1f", 0.5, 0.5, 0], ["In", "1d", 0.5, 0, 0.5]], "relaxed_in": "r²SCAN", "starting_structure": "a calculated one from the Alexandria database"}, "ground_state": {"method": "r²SCAN", "program": "dft", "energy_above_hull_meV_per_atom": 51, "band_gap_eV": 0.0, "band_gap_with_spin_orbit_eV": 0.0, "magnetic_order": "none"}, "notes_on_the_results": {"notes": ["HSE06 with spin–orbit coupling wasn't run, since so plain a metal would have no gap with it either."]}, "run_times": {"this_property": ["HSE06 single point with band energies (4 atoms, 250 k-points, bands at 3 k-points): 10 s on 16 vCPUs (AMD EPYC)."]}}